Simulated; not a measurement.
{"formula": "K2LiPS4", "space_group": "Fddd", "property": "relaxed structure and formation energy", "method": {"name": "r²SCAN+rVV10", "program": "dft"}, "notes": ["A learned potential took the relaxation's first steps, and DFT finished it. No distortion of lower symmetry was looked for, except any that an order of spins or orbitals brings, so the crystal may be unstable against one.", "The hull is built from a list of measured and predicted phases of these elements, in the same method. Most of those were relaxed by a learned potential and then loosely by DFT, which in a few left the potential's cell as it was.", "The formation energy is relative to bcc K, bcc Li, black P (measured enthalpies usually start from red P or else from white P, which lies higher) and orthorhombic S₈.", "Our list of phases has no other structure of this formula, so none was compared.", "The gap in r²SCAN+rVV10 is typically 20 to 30% too narrow, by our tests."], "values": {"formation_energy_eV_per_atom": -1.112, "energy_above_hull_meV_per_atom": 55, "cohesive_energy_eV_per_atom": 3.53, "band_gap_eV": 2.83, "gap_is_direct": false, "least_direct_gap_eV": 2.9, "density_g_per_cm3": 2.01, "volume_Å3_per_atom": 25.27, "magnetic_order": "none", "dimensions_of_bonding": 3, "is_polar": false, "nearest_neighbours_Å": {"P–S": 2.05, "Li–S": 2.35, "K–S": 3.25}, "neighbours": {"K": "8 S at 3.25 to 3.63 Å", "Li": "4 S at 2.35 Å [LiS₄ tetrahedron, angles 91 to 120°]", "P": "4 S at 2.05 Å", "S": "1 P at 2.05 Å, 1 Li at 2.35 Å and 4 K at 3.25 to 3.63 Å"}, "shortest_distances_of_other_pairs_Å": {"K–Li": 3.79, "K–P": 3.79}, "lowest_mixture_of_other_formulas": [{"formula": "K3PS4", "space_group": "Pnma", "share_of_atoms": 0.5, "formation_energy_eV_per_atom": -1.195, "structure_is_from": "the Materials Project"}, {"formula": "KLi2PS4", "space_group": "I-42m", "share_of_atoms": 0.5, "formation_energy_eV_per_atom": -1.138, "structure_is_from": "Alexandria"}], "energy_above_that_mixture_meV_per_atom": 55}, "structure": {"origin_choice": 2, "cell": {"a": 5.629, "b": 12.529, "c": 22.929}, "sites": [["K", "16g", 0.125, 0.125, 0.3051], ["Li", "8a", 0.125, 0.125, 0.125], ["P", "8b", 0.125, 0.125, 0.625], ["S", "32h", 0.0829, 0.2787, 0.8239]], "relaxed_in": "r²SCAN+rVV10", "before_relaxation": {"source": "a calculated one from the Alexandria database", "space_group": "Fddd", "origin_choice": 2, "cell": {"a": 5.736, "b": 12.89, "c": 23.584}, "sites": [["K", "16g", 0.125, 0.125, 0.3076], ["Li", "8a", 0.125, 0.125, 0.125], ["P", "8b", 0.125, 0.125, 0.625], ["S", "32h", 0.0802, 0.2808, 0.8251]]}}, "notes_on_the_results": {"notes": ["Through its 4 S, Li shares edges with 2 P. Through its 4 S, P shares edges with 2 Li. That count leaves out K.", "No moments survive from a start with parallel spins.", "The band gap is indirect, from Γ to a point near k = (0.43, 0, 0). The least direct gap lies at a point near k = (0.48, 0.02, 0). Here k is in the reciprocal axes of the conventional cell."], "on_the_method": {"known_error": "On compounds with a large volume per atom in our tests, it missed measured formation enthalpies by 0.06 eV per atom and volumes by 1.7% on average. Its competing phases and elements may have used any of our builds. Put on one zero, their energies agreed within 0.13 meV per atom in nine of ten, but about one magnetic run in fifty ended in another state."}}, "run_times": {"relaxation_and_ground_state": ["The learned potential PET-MAD, first guess at the structure, which DFT may not use (16 atoms): 15 s on 4 vCPUs (Intel Xeon).", "r²SCAN+rVV10 single point (16 atoms, 20 k-points, spin-polarised): 19 s on 4 vCPUs (Intel Xeon).", "r²SCAN+rVV10 single point (16 atoms, 120 k-points): 8 s on 16 vCPUs (Intel Xeon).", "r²SCAN+rVV10 relaxation (16 atoms, 20 k-points, 6 steps): 6 s on 16 vCPUs (Intel Xeon).", "r²SCAN+rVV10 single point with band energies, 3 runs (16 atoms, 20 k-points): from 6 s (bands at 28 k-points) to 7 s (bands at 22 k-points) on 16 vCPUs (Intel Xeon), summing to 20 s.", "Together these used 11 vCPU-minutes."]}}